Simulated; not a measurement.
{"formula": "CuAl2", "space_group": "I4/mcm", "property": "dilute substitutional solute", "of": {"solute": "W"}, "method": {"name": "r²SCAN supercell, relaxed in a fixed cell and corrected for its strain", "program": "dft", "known_error": "In pure non-magnetic metals, plain r²SCAN missed 22 measured heats of solution by 0.13 eV on average and up to 0.5, 32 changes of volume by 0.6 Å³ and up to 3.8, with transition metals' the worst, and 18 bindings with a vacancy by 0.07 eV and up to 0.2, and all three heats at saturation were 0.3 to 0.7 eV too high; no compound was checked."}, "notes": ["One atom of W took the place of one of Al or Cu in a supercell of 48 atoms that repeats every 9.6 Å, and the atoms were relaxed in the fixed cell. Each of two unlike sites was calculated.", "The remaining notes are on the crystal's structure and ground state.", "A real form can lie above another if it is made at high pressure or temperature. DFT can also misrank two forms, as r²SCAN puts rutile above anatase, and hcp Co above bcc."], "structure": {"cell": {"a": 5.997, "c": 4.805}, "sites": [["Cu", "4a", 0, 0, 0.25], ["Al", "8h", 0.1594, 0.6594, 0]], "relaxed_in": "r²SCAN", "starting_structure": "a measured one from the Crystallography Open Database"}, "values": {"replaces": "Al", "heat_of_solution_from_its_element_eV": 1.24, "chemical_potential_of_the_replaced_atom_for_that_heat_from_its_element_eV": 0.0, "heat_of_solution_at_saturation_eV": 2.32, "change_of_volume_Å3_per_solute_atom": -2.3, "strongest_binding_with_a_neighbouring_vacancy_that_is_not_rare_at_that_chemical_potential_eV": 0.17, "that_vacancy_is_of": "Cu"}, "ground_state": {"method": "r²SCAN", "program": "dft", "energy_above_hull_meV_per_atom": 52, "magnetic_order": "none"}, "notes_on_the_results": {"notes": ["Its heat of solution on Al is 1.24 eV, counted from bcc W (space group Im-3m). That is for the growth of the host that favours the solute most, with a chemical potential, counted from the element at 0 K, of 0.00 eV for Al, in equilibrium with elemental Al. The heat would be 1.52 eV on Cu, in the growth that favours each. At saturation the heat on Al is 2.32 eV, with chemical potentials, counted from the elements at 0 K, of −1.08 eV for W and 0.00 eV for Al, in equilibrium with elemental Al and solid WAl₅ from the Materials Project. The higher the heat at saturation, the less dissolves.", "With the W on Al, relaxing moves the nearest atoms: 4 Cu by 0.02 Å outwards; 3 Al by between 0.19 Å inwards and 0.30 Å outwards. The W ends 0.46 Å off the site, and as nearest neighbours has 9 Al at 2.55 to 3.02 Å and 4 Cu at 2.75 Å. By the cell's stress and the host's bulk modulus, each atom of W would shrink the crystal by 2.3 Å³, or 16% of a mean atom's volume. The W has next to no moment.", "On Cu the W would change the volume by +10.2 Å³, and has 2 Cu at 2.47 Å and 8 Al at 2.61 Å.", "Its binding energy with a vacancy of Cu at 2.56 Å is 0.17 eV, so they attract. There the W, which is on Al, moves 0.25 Å away from the empty site. With other neighbours it is 0.49 eV for Al at 2.70 Å, 0.19 eV for Al at 3.19 Å, 0.11 eV for Al at 3.19 Å and −0.05 eV for Al at 3.07 Å, and no more for the rest. Each is counted from the solute and the vacancy in cells of their own, with every cell corrected for its strain. A lone vacancy takes 0.64 eV on Cu and 1.35 eV on Al, in the growth for which the heat of solution is given. The vacancies' order may differ at other chemical potentials. No other form of a vacancy was sought, such as one in which another element's atom has moved in or two neighbours have bonded, and that can be much cheaper. A kind that takes over 0.3 eV more than the cheapest is rare, and its binding doesn't count. In the cell that gives the binding of 0.17 eV, one Al lies 5.4 Å away, about as far as the supercell reaches, yet its bond to one Al, which is 4.3 Å from the defect, goes from 2.70 to 2.81 Å. So the distortion may be that of the defect and its copies together, and a lone one's may differ.", "No site between the atoms was calculated. Each cell without a vacancy was relaxed again after the W had been pushed 0.3 Å off its place, so that no symmetry could hold it. That gained no more than 0.02 eV. The cells with a vacancy kept their starting symmetry. A lower form may still have been missed. Zero-point motion and the entropy of vibrations are left out.", "The remaining notes are on the crystal's structure and ground state.", "The crystal lies 52 meV per atom above another structure of this formula, one from the Materials Project in space group Fm-3m."]}, "run_times": {"this_property": ["Choice of a supercell: 2 s on 16 vCPUs (Intel Xeon).", "r²SCAN single point, 9 runs: from 9 s (6 atoms, 12×12×12 k-mesh) to 8.8 min (47 atoms, 3×3×3 k-mesh, spin-polarised) on 4 vCPUs, summing to 44 min.", "r²SCAN single point, 20 runs: from 26 s (47 atoms, 3×3×3 k-mesh, spin-polarised) to 4.0 min (47 atoms, 6×6×6 k-mesh) on 16 vCPUs (AMD EPYC), summing to 25 min.", "r²SCAN relaxation in a fixed cell, 22 runs (3×3×3 k-mesh): from 16 s (47 atoms, 5 steps) to 2.5 min (48 atoms, 5 steps) on 16 vCPUs, summing to 16 min.", "Together these used 14 vCPU-hours.", "Its runs, timed or not, include those on the perfect crystal, but not any shared ones behind its elements' energies and its competing phases."]}}